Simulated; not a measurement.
{"formula": "Dy5CoSb2", "space_group": "Pnma", "property": "orbital make-up of the electronic states", "method": {"name": "r²SCAN+rVV10, with Löwdin's projections of the states", "program": "our DFT code", "known_error": "In our tests on 61 crystals, our DFT code and VASP agreed within 0.05 eV on a centre and 1 point on a share nine times in ten, but another choice of orbitals often changes a share by 10 to 60% of itself, and typically moves a centre by 0.1 eV, or by 0.3 for an early metal's d and 0.7 for a metal's p."}, "notes": ["Our DFT code projects the states on free atoms' orbitals, made orthogonal by Löwdin's method, and our own script averages over energy, so counts and shares are approximate.", "A shell's centre is the mean energy of the middle 80% of its filled states, over all its element's atoms, and its marks are the means around their 10% and 90% points. Its count includes its share of the bonds, so a formally empty shell has one too.", "Energies are from the Fermi level, and states are counted down to −12 eV, or −17 for Dy 5d, Sb 5s and Sb 5p. A shell may have gaps between its marks, so its centre is a mean and needn't be a level. Weight in a distant band can pull a mark far out, and the centre too.", "Densities of states are of both spins, and are converged to about 5%, except beside narrow peaks and in dips. Those at the Fermi level are averaged over about 0.1 eV, so beside a steep edge they take in its tail.", "The rest of the states lies in shells that aren't named, such as most elements' outer s, or in no orbital, as between the atoms. Most metals' empty p shells aren't projected on, so their neighbours' counts and shares take in part of that weight.", "The d shell of Dy is wide enough to take in part of the neighbours' states, so its weight in the filled states and at the Fermi level can be too high.", "These states are calculated without spin–orbit coupling, which would split Sb 5p.", "The remaining notes are on the crystal's structure and ground state.", "Dy is calculated as trivalent, with its 4f electrons held in the core, so their moment and levels are left out. Its PAW file is pslibrary's, regenerated with an added f projector that was set by agreement with VASP.", "r²SCAN+rVV10 can give a metal moments that are too large, or that the real one lacks, and can choose the wrong order."], "caution": "The crystal's structure or ground state is in some doubt; see the notes after the results.", "values": {"filled_shells": {"Dy 5d": {"electrons_per_atom": 2.2, "centre_eV": -1.96, "lower_mark_eV": -5.3, "upper_mark_eV": -0.3}, "Co 3d": {"electrons_per_atom": 7.9, "centre_eV": -1.76, "lower_mark_eV": -2.3, "upper_mark_eV": -1.1}, "Sb 5s": {"electrons_per_atom": 1.5, "centre_eV": -9.93, "lower_mark_eV": -10.4, "upper_mark_eV": -8.8}, "Sb 5p": {"electrons_per_atom": 3.8, "centre_eV": -3.16, "lower_mark_eV": -4.5, "upper_mark_eV": -1.8}}, "states_at_the_fermi_level_per_eV_per_atom": 0.42, "mean_states_per_eV_per_atom_in_ranges_from_the_fermi_level": {"−1.5 to 0 eV": 0.72, "−0.3 to 0 eV": 0.64, "0 to 0.3 eV": 0.7, "0 to 1.5 eV": 0.83}, "shares_at_the_fermi_level_percent": {"Dy 5d": 73, "Co 3d": 7, "Sb 5p": 3, "the rest": 16}, "states_at_the_fermi_level_per_eV_per_atom_of_its_element": {"Dy 5d": 0.49, "Co 3d": 0.25, "Sb 5s": 0.004, "Sb 5p": 0.058}}, "structure": {"cell": {"a": 12.067, "b": 8.692, "c": 7.832}, "sites": [["Dy", "4c", 0.002, 0.25, 0.0456], ["Dy", "4c", 0.1946, 0.25, 0.6247], ["Dy", "4c", 0.2966, 0.25, 0.1556], ["Dy", "8d", 0.0647, 0.5352, 0.3215], ["Co", "4c", 0.0103, 0.25, 0.4345], ["Sb", "8d", 0.1728, 0.0077, 0.9297]], "relaxed_in": "r²SCAN+rVV10", "starting_structure": "a calculated one from the Materials Project"}, "ground_state": {"method": "r²SCAN+rVV10", "program": "our DFT code", "energy_above_hull_meV_per_atom": 0, "magnetic_order_without_4f_moments": "antiferromagnetic", "kind_of_order_is_decided_in_this_method": false}, "notes_on_the_results": {"notes": ["Within 1.5 eV of the Fermi level the density of states, per eV and atom and averaged over about 0.1 eV, is highest (1.59) at −1.45 eV. It stays above half of that from −1.73 to −1.27 eV, which reaches beyond those 1.5 eV. Within 1.5 eV of the Fermi level it is lowest (0.42) at −1.05 eV.", "The remaining notes are on the crystal's structure and ground state.", "The magnetic order is undecided, since the lowest states are too close to rank with confidence.", "A further run with spin–orbit coupling ended with markedly other moments than the ground state's, which may or may not be the coupling's doing."]}, "run_times": {"this_property": ["Our DFT code, r²SCAN+rVV10 single point with density of states (32 atoms, 60 k-points, 432-point k-mesh for the density of states, spin-polarised): 31 min on 32 vCPUs (Intel Xeon)."]}}